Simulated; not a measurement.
{"property": "capture of carriers at a defect's level", "host": "β-Ga₂O₃", "formula": "Ga2O3", "space_group": "C2/m", "defect": "S on a site of O next to Sn on a site of Ga", "symbol": "S_O–Sn_Ga", "level": "(+3/+2)", "lies_on": "site 1 of O's 3 kinds (3 Ga at a mean 1.91 Å in the crystal) and site 2 of Ga's 2 kinds (6 O at a mean 2.00 Å in the crystal)", "series": ["Capture at the levels of S_O–Sn_Ga in β-Ga₂O₃", "Capture at the (+3/+2) level of S_O in β-Ga₂O₃, alone and with a neighbouring defect", "Capture at the (+3/+2) level of Sn_Ga in β-Ga₂O₃, alone and with a neighbouring defect"], "method": "Every value is calculated by DFT, and not measured, in our plane-wave PAW DFT code. Each is under its method's name: the screened hybrid HSE06; DD-r²SCAN, which is r²SCAN with a share of 1/ε∞ = 0.265 of unscreened exact exchange; the middle-range hybrid HISS; or plain r²SCAN, whose gap is too narrow. The cell has 170 sites, on r²SCAN's lattice, with one mean-value k-point and smooth cutoffs centred on 510 eV (HSE06 and HISS) and 540 eV (DD-r²SCAN and r²SCAN). Each charge's start came from a search of many sites, shapes and spins in r²SCAN and HSE06, on an earlier build. HSE06 relaxed those starts. To find two states that a downhill path joins, one charge's structure is then given the other charge and relaxed. Each method relaxed both states at those spins, and followed each along the line through the minima, with closed shells kept unpolarised. Lower electronic states were searched for at both minima's structures, and not at the other points. The points take a looser SCF tolerance than the default, which moved a test's energy by under 0.2 meV. Where the carrier leaves its orbital on the defect, the difference of the two curves is extended as a straight line. Levels have Kumagai and Oba's correction (Phys. Rev. B 89, 195205), and count from that method's own band edges. The ions beyond the cell are added, as a second vibration that a point charge displaces, to the relaxation energies, Huang–Rhys factors, light, barriers and cross-sections. Cross-sections follow Alkauskas, Yan and Van de Walle (Phys. Rev. B 90, 075202), on each method's anharmonic curves. All take HSE06's electron–phonon coupling with the bands within 26 meV of the edge, uncorrected for the cell's charge, and a point charge's Sommerfeld factor at HSE06's harmonic mean mass. That analysis is by our own code. There is no spin–orbit coupling, dispersion term, vibrational entropy or narrowing of the gap by vibrations.", "lab_check": {"result": "This kind missed most of the marks that were set before it was compared with measurements. Only its levels passed. The figures are HSE06's, mostly for Si, Ge and GaN, and no gate oxide or silicon nitride was checked.", "levels": "Passed in HSE06 and DD-r²SCAN, and missed in the other two. 55 of 57 were found, and missed by 0.13 eV on average (10% of the gap), and by up to 0.67. DD-r²SCAN's missed by 0.13, HISS's by 0.18 and r²SCAN's by 0.28. Differences within a host missed by 0.14 eV, which is 90% of their mean size, though those over 0.2 eV had the right sign in 93% of pairs. The only three in oxides (Ga₂O₃ and ZnO) were all about 0.4 eV too shallow (34 to 71% of their depth). HSE06's gaps of GaN and AlN are 8% too narrow, and the other hybrids' 5 to 16% too wide. Oxides' gaps may be further off.", "relaxation_energies": "Missed. 20 were too large by 0.17 eV on average (53% of the measured mean), as an offset and not a factor, and the other hybrids' were larger still. In GaN about 0.07 eV of that comes from how the measured ones are defined. Changes within a host were good to 28%, and those over 0.1 eV had the right sign in 96% of pairs. Ten phonon energies were 37% too low, largely as they leave out the ions beyond the cell.", "light": "Missed. All 16 energies were too low, by 0.45 eV on average (17%; DD-r²SCAN's missed by 12% and HISS's by 11%) and by up to 1.3 in ZnO, though changes over 0.2 eV within a host all had the right sign. Ten widths in GaN were within 11% on average, but their order was unreliable.", "cross_sections": "Missed badly. 30 of 44 got a value. The 16 that release under three times their relaxation energy were off by a median factor of 10, and by up to 10⁵. The other 14 were off by a median factor of about 6,000, and by up to 10¹⁰ or more, nearly all too low, as were all 7 at attractive centres.", "barriers": "Missed. The cross-sections' own had a value for only 11, which missed by 0.02 eV on average, or as much as their size. Of the 16 classical barriers on the curves, 8 were under 0.1 eV, and the rest were 0.12 to 2.3 eV. So a high barrier or a small cross-section here doesn't show that the real capture is slow."}, "known_error": "A random sample, of 69 levels of 25 defects, was repeated in HSE06 in a cell about twice as large, at one k-point. In gaps over 2 eV the levels moved by 0.3% of the gap on average, the relaxation energies by 1.5% of their mean and the barriers by 5% of theirs. In narrower gaps those were 1.3%, 7% and 27%, the last mostly in a few cases. Cross-sections typically moved under twofold, but at worst by over 10⁵ (in Ge). By the later, fuller set of those repeats, about one in nine distances between the minima, and one in seven Huang–Rhys factors, moved by 10% or more. Searching 26 crossings in all coordinates changed their barriers by about 20% of their mean, and lowered 5 by over 0.1 eV. In a small cell, VASP's HSE06 repeated 172 sums of the two relaxation energies to 0.3% of their mean in the wider gaps, and to 0.5% in the narrower. In one more it ended in another electronic state, and was 55% higher. A barrier that rests on an extended curve is rough. Searching 61 defects again, with three times the random moves, found a lower state at 7 of their 183 stable charges (4%).", "definitions": "Q is the mass-weighted distance along the straight line from the higher charge's minimum (x = 0) to the lower's (x = 1). A charge's relaxation energy is its energy at the other's structure above its own minimum. Its phonon energy is from the cell's curvature along Q about that minimum, and its Huang–Rhys factor counts the phonons in its relaxation. A barrier on the curves is the least classical energy at which the two states meet, with the carrier at its band's edge. Tunnelling or a crossing off the line can make a real activation energy far lower, and a repulsive centre's field adds to it. Marcus's is (released − λ)²/4λ, for the mean relaxation energy λ, where the two are within twofold. A capture is inverted if it releases more than the final charge's relaxation energy. Light's energies are vertical ones, between the level and that band's edge. They're given where they lie in the gap and both charges keep the carrier on the defect, and don't show that it glows. A width is at half height, for a Gaussian. It takes one vibration along the line for all those in the cell, and so is narrower than they would give wherever soft and stiff ones both take part. A cross-section is for direct capture by many phonons alone, into one final structure, and is the coefficient over √(3kT/m), with the density-of-states mass. It leaves out capture through excited or hydrogen-like states, other vibrations, Auger capture and light, so a real one can be far larger. The carrier is taken to be in its band, though many oxides trap holes by themselves. A host's atom between the sites, with an empty site beside it, has sometimes just swung aside by about 1 Å, with its bonds whole. A small v is a vacancy.", "notes_with_values_in_HSE06_unless_they_name_another_method": ["In this host HSE06 traps a hole with no defect, about 0.24 eV from its band's edge. So a defect binds one only by as much as its level is deeper than that.", "Some of these results are doubtful; see the notes after them."], "band_gap_eV": {"HSE06": 4.21, "DD-r²SCAN": 5.54, "HISS": 5.39, "r²SCAN": 3.02}, "level_above_valence_band_eV": {"HSE06": 1.75, "DD-r²SCAN": 2.36, "HISS": 2.5, "r²SCAN": 0.6}, "distance_between_the_minima_u½Å": {"HSE06": 4.51, "DD-r²SCAN": 4.45, "HISS": 4.52, "r²SCAN": 5.27}, "longest_move_of_an_atom_Å": {"HSE06": 0.76, "DD-r²SCAN": 0.77, "HISS": 0.77, "r²SCAN": 0.85}, "part_of_each_relaxation_energy_from_ions_beyond_the_cell_eV": 0.3, "states": [{"charge": 3, "net_spin_μB": 0, "structure_in_HSE06": "One S lies 0.65 Å from a 3-fold site of O, with 1 O at 1.63 Å, 2 Ga at 2.29 to 2.37 Å and 1 Sn at 2.60 Å. One Sn lies on a 6-fold site of Ga, with 5 O at 2.01 to 2.09 Å and 1 S at 2.60 Å. Those two atoms are 2.60 Å apart. Of the host's other atoms, these have drawn apart: Ga–O from 1.94 to 3.06 Å.", "relaxation_is_a_rough_one_from_an_extended_curve_in": "r²SCAN", "relaxation_energy_eV": {"HSE06": 2.68, "DD-r²SCAN": 2.95, "HISS": 3.21, "r²SCAN": 2.32}, "phonon_energy_meV": {"HSE06": 54, "DD-r²SCAN": 57, "HISS": 57, "r²SCAN": 55}, "Huang_Rhys_factor": {"HSE06": 47.0, "DD-r²SCAN": 50.0, "HISS": 55.0, "r²SCAN": 41.0}}, {"charge": 2, "net_spin_μB": 1, "structure_in_HSE06": "One S lies 0.56 Å from a 3-fold site of O, with 2 Ga at 2.24 to 2.34 Å, 3 O at 2.41 to 2.85 Å and 1 Sn at 2.48 Å. One Sn lies on a 6-fold site of Ga, with 5 O at 2.01 to 2.10 Å and 1 S at 2.48 Å. Those two atoms are 2.48 Å apart.", "relaxation_is_a_rough_one_from_an_extended_curve_in": "HSE06 and r²SCAN", "relaxation_energy_eV": {"HSE06": 2.28, "DD-r²SCAN": 2.45, "HISS": 2.43, "r²SCAN": 2.31}, "phonon_energy_meV": {"HSE06": 31, "DD-r²SCAN": 31, "HISS": 31, "r²SCAN": 32}, "Huang_Rhys_factor": {"HSE06": 69.0, "DD-r²SCAN": 72.0, "HISS": 74.0, "r²SCAN": 67.0}}], "electron_capture": {"reaction": "S_O–Sn_Ga(+3) + e⁻ → S_O–Sn_Ga(+2)", "centre": "attractive", "energy_released_eV": {"HSE06": 2.46, "DD-r²SCAN": 3.18, "HISS": 2.89, "r²SCAN": 2.43}, "barrier_rests_on_an_extended_curve_in": "HSE06, DD-r²SCAN, HISS and r²SCAN", "barrier_on_the_curves_eV": {"HSE06": 0.01, "HISS": 0.06, "r²SCAN": 0.0}, "Marcus's_barrier_eV": {"HSE06": 0.0, "DD-r²SCAN": 0.02, "HISS": 0.0, "r²SCAN": 0.0}, "emitted_light_eV": {"DD-r²SCAN": 0.74, "HISS": 0.46}, "its_width_at_0_K_eV": {"DD-r²SCAN": 0.56}, "no_cross_section": "No usable electron–phonon coupling was obtained."}, "hole_capture": {"reaction": "S_O–Sn_Ga(+2) + h⁺ → S_O–Sn_Ga(+3)", "centre": "repulsive", "energy_released_eV": {"HSE06": 1.75, "DD-r²SCAN": 2.36, "HISS": 2.5, "r²SCAN": 0.6}, "barrier_on_the_curves_eV": {"DD-r²SCAN": 0.06, "HISS": 0.07}, "Marcus's_barrier_eV": {"HSE06": 0.05, "DD-r²SCAN": 0.01, "HISS": 0.01, "r²SCAN": 0.32}, "absorbed_light_that_frees_the_carrier_eV": {"DD-r²SCAN": 4.8, "HISS": 4.93}, "no_cross_section": "No usable electron–phonon coupling was obtained."}, "agreement_between_methods": {"the_level_lies": {"in the gap's lower half": "HSE06, DD-r²SCAN, HISS and r²SCAN"}, "the_lower_barrier_on_the_curves_is": {"the electron's": "HSE06 and r²SCAN", "the hole's": "DD-r²SCAN", "neither, within 0.05 eV or both too high": "HISS"}, "the_electron's_capture_is": {"inverted": "HSE06, DD-r²SCAN, HISS and r²SCAN"}, "the_hole's_capture_is": {"not inverted": "HSE06, DD-r²SCAN, HISS and r²SCAN"}, "range_of_λ_among_the_hybrids_as_percent_of_its_mean": 13}, "atoms_in_HSE06": {"orbital_that_takes_the_carrier": "By Löwdin's projections at x = 0.43 and one k-point, which can make like atoms differ, it has 40% on S1 (mostly p), 30% on O1 (mostly p) and 7% on Sn1 (mostly p), and 2% on the half of the atoms that is furthest from the defect.", "bonds_and_near_distances_that_change_most_Å_from_+3_to_+2": ["Ga5–O1 3.062 → 2.155", "O1–S1 1.632 → 2.407", "Ga4–O1 2.248 → 2.017", "S1–Sn1 2.603 → 2.479", "Ga5–O8 1.904 → 2.020", "O7–Ga6 2.202 → 2.118"], "columns": "atom | place at x = 0, in Å from the defect's middle | move to x = 1, in Å | moments at x = 0 and 1, in μB | Bader charges likewise", "nearest_atoms": ["S1 | 0.39 -0.95 -0.80 | -0.01 0.11 0.07 | 0.00 0.39 | 0.06 -0.70", "Sn1 | -0.39 0.95 0.80 | -0.04 0.00 -0.01 | 0.00 0.04 | 2.51 2.50", "O1 | 1.85 -1.56 -1.18 | 0.43 -0.47 -0.41 | 0.00 0.38 | -1.26 -1.11", "O2 | -0.07 2.47 -0.48 | -0.02 0.01 0.00 | 0.00 0.01 | -1.32 -1.32", "O3 | -2.33 0.83 0.29 | -0.05 0.03 0.03 | 0.00 0.02 | -1.32 -1.32", "O4 | -0.58 2.44 2.17 | -0.02 0.00 0.00 | 0.00 0.00 | -1.34 -1.34", "O5 | 1.56 0.91 1.41 | -0.02 0.03 0.02 | 0.00 0.00 | -1.34 -1.34", "O6 | -0.59 -0.66 2.11 | 0.01 0.00 0.02 | 0.00 0.02 | -1.33 -1.33", "Ga1 | -0.74 -0.68 -2.77 | 0.04 0.01 0.08 | 0.00 0.01 | 1.90 1.89", "Ga2 | -0.49 -2.38 0.87 | 0.03 0.01 -0.03 | 0.00 0.01 | 1.98 1.97", "Ga3 | 2.87 -2.10 0.40 | -0.02 -0.05 -0.19 | 0.00 0.01 | 1.98 1.98", "Ga4 | 2.71 -0.48 -2.95 | 0.01 -0.10 0.05 | 0.00 0.00 | 2.05 2.06", "O7 | 0.83 -3.62 -3.47 | -0.04 -0.03 -0.03 | 0.00 0.00 | -1.34 -1.34", "Ga5 | 2.73 -3.84 -3.03 | -0.06 0.13 0.15 | 0.00 0.01 | 2.02 2.05", "Ga6 | 0.94 -5.24 -4.96 | 0.01 0.03 0.03 | 0.00 0.00 | 2.05 2.05", "O8 | 2.85 -5.25 -4.31 | -0.01 0.05 0.06 | 0.00 0.00 | -1.34 -1.34"]}, "curves_in_HSE06": {"columns": "x | Q in u½Å | the cell's energy in eV above its own minimum, of S_O–Sn_Ga(+3) | of S_O–Sn_Ga(+2). Brackets mark a point that the curve leaves out, as one charge's electrons are changing their state there or before it, and a dash one that wasn't obtained.", "points": ["-0.47 | -2.13 | 2.647 | –", "-0.37 | -1.67 | 1.443 | –", "-0.26 | -1.18 | 0.639 | –", "-0.16 | -0.72 | 0.211 | (2.397)", "0.00 | 0.00 | 0.000 | (1.893)", "0.14 | 0.64 | 0.121 | 1.423", "0.29 | 1.29 | 0.416 | 0.994", "0.43 | 1.93 | 0.810 | 0.636", "0.57 | 2.58 | 1.246 | 0.357", "0.71 | 3.22 | 1.680 | 0.160", "0.86 | 3.86 | 2.070 | 0.041", "1.00 | 4.51 | 2.381 | 0.000", "1.27 | 5.71 | (2.801) | 0.186", "1.46 | 6.57 | (3.289) | 0.700", "1.60 | 7.20 | – | 1.506", "1.71 | 7.72 | – | 2.698"]}, "host_crystal": {"primitive_cell_Å": ["0.0000 3.0398 0.0000", "-1.3888 0.0000 5.6410", "6.1283 -1.5199 0.0022"], "supercell_matrix": [[-2, -2, -1], [-4, 1, 0], [1, -1, -2]], "nearest_image_Å": 12.6, "means_over_directions_in_r²SCAN": {"optical_permittivity": 3.78, "static_permittivity": 11.0, "mean_longitudinal_optical_phonon_meV": 80}, "masses_of_one_band_and_valley_in_HSE06": {"electron": {"density_of_states": 0.27, "harmonic_mean": 0.27}, "hole": {"density_of_states": 3.7, "harmonic_mean": 3.6}}}, "notes_on_the_results": {"notes_with_values_in_HSE06_unless_they_name_another_method": ["At the other charge's structure S_O–Sn_Ga(+3) has a lower electronic state than the one whose values are given: by 0.16 eV in HSE06 (net spin 0 μB), 0.34 eV in DD-r²SCAN (net spin 0 μB) and 0.29 eV in HISS (net spin 0 μB).", "S_O–Sn_Ga(+2) is never the lowest charge (a negative U), by at least 0.59 eV: +3 and +1 are equal at 1.16 eV from the valence band's edge.", "In the search for starts this pair at +3 and +2 lay above its separated parts at every Fermi level, so there it isn't bound, and would last only while they can't move.", "In HSE06, DD-r²SCAN, HISS and r²SCAN an atom moves by over 0.6 Å, so one straight vibration describes the change only roughly."]}, "run_times": ["HSE06 relaxation and search for lower electronic states in our DFT code, 3 runs (170 atoms): 29 to 45 s each on one H100.", "HSE06 in our DFT code: both charges' relaxations, the points of both curves, and the searches for lower electronic states (170 atoms): 224 s on one H100.", "HSE06 relaxation of the perfect supercell, and band edges in the primitive cell, in our DFT code (170 atoms): 19 s on one H200.", "HSE06 electron–phonon couplings with the band edges in our DFT code (170 atoms): 120 s on one H100.", "DD-r²SCAN in our DFT code: both charges' relaxations, the points of both curves, and the searches for lower electronic states (170 atoms): 352 s on one H100.", "DD-r²SCAN relaxation of the perfect supercell, and band edges in the primitive cell, in our DFT code (170 atoms): 17 s on one H200.", "HISS in our DFT code: both charges' relaxations, the points of both curves, and the searches for lower electronic states (170 atoms): 323 s on one H100.", "HISS relaxation of the perfect supercell, and band edges in the primitive cell, in our DFT code (170 atoms): 51 s on one H200.", "r²SCAN in our DFT code: both charges' relaxations, the points of both curves, and the searches for lower electronic states (170 atoms): 1,476 s on 32 vCPUs (AMD EPYC 9755).", "r²SCAN relaxation of the perfect supercell, and band edges in the primitive cell, in our DFT code (170 atoms): 20 s on 32 vCPUs (AMD EPYC)."]}